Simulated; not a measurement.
{"formula": "MoCoGa", "space_group": "I4mm", "property": "electric field gradients and quadrupole couplings", "method": {"name": "r²SCAN", "program": "dft", "known_error": "In our tests on 74 crystals, none a known magnet or with a U, 83 quadrupole couplings lay typically 10% from the measured ones, but small ones can be far off, and in four salts with nearly degenerate d orbitals Fe's Mössbauer splittings were mostly 1.6 to 3 times too large."}, "notes": ["The gradients are for atoms at rest. Vzz is the tensor's principal value of largest size. A coupling is the size of eQVzz/h, for the isotope's tabulated quadrupole moment Q (Stone, IAEA, INDC(NDS)-0833, 2021).", "The gradients are those of the magnetic state, whose order, uneven filling of the orbitals or slight distortion can give a site a gradient or an asymmetry that the structure's symmetry forbids. Where it makes a site's atoms differ, the largest is given. An NQR line leaves out the hyperfine field of that order, which would split it.", "The remaining notes are on the crystal's structure and ground state.", "r²SCAN puts the magnetic metals Cr, Fe and Co too low in energy beside many of their compounds, so one that has been made can seem unstable, most of all where that element is among its competing phases.", "r²SCAN can give a metal moments that are too large, or that the real one lacks, and can choose the wrong order."], "caution": "Some of these results are doubtful; see the notes after them.", "values": {"sites": {"Mo": {"Vzz_1e21_V_per_m2": 5.02, "asymmetry": 0.0, "isotope": "95Mo", "quadrupole_coupling_size_MHz": 2.67, "highest_NQR_line_MHz": 0.801}, "Co": {"Vzz_1e21_V_per_m2": -0.49, "asymmetry": 0.0, "isotope": "59Co", "quadrupole_coupling_size_MHz": 4.95, "highest_NQR_line_MHz": 1.06}, "Ga": {"Vzz_1e21_V_per_m2": -4.25, "asymmetry": 0.0, "Vzz_axis": "along c", "isotope": "69Ga", "quadrupole_coupling_size_MHz": 17.6, "highest_NQR_line_MHz": 8.78}}}, "structure": {"cell": {"a": 2.813, "c": 9.968}, "sites": [["Mo", "2a", 0, 0, 0], ["Co", "2a", 0, 0, 0.3374], ["Ga", "2a", 0, 0, 0.691]], "relaxed_in": "r²SCAN", "starting_structure": "a calculated one from the Alexandria database"}, "ground_state": {"method": "r²SCAN", "program": "dft", "energy_above_hull_meV_per_atom": 103, "magnetic_order": "antiferromagnetic"}, "notes_on_the_results": {"notes": ["By Löwdin's projections, Ga's p orbital along the axis of Vzz holds 0.92 electrons, and the two across it 0.78 each on average. These counts move charge from anions to cations, so they compare only between sites with like neighbours, and to about 0.03 electron. In our tests an imbalance of under 0.2 electron followed the gradient poorly.", "At Mo and Co, a coarser mesh of k-points may change the gradient by up to a quarter, or by 0.04 × 10²¹ V/m² where it is small."]}, "run_times": {"this_property": ["r²SCAN single point with electric field gradients, 2 runs (6 atoms, spin-polarised): 53 s (2,312 k-points) and 91 s (5,120 k-points) on 16 vCPUs (AMD EPYC).", "r²SCAN single point (6 atoms, 1,176 k-points, spin-polarised): 1.7 min on 4 vCPUs (AMD EPYC).", "Together these used 45 vCPU-minutes."]}}